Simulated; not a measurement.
{"formula": "MgZnSe2", "space_group": "P-4m2", "property": "point defect", "of": {"defect": "Mg on Zn's site"}, "method": {"name": "HSE06 supercell at one k-point, with the atoms relaxed from where r²SCAN+rVV10 left them after a search in PBEsol, and corrected for its size, with r²SCAN+rVV10's changes of energy in a larger supercell of 96 atoms", "program": "VASP 6.6.1, with our DFT code for the band gap and the permittivities, and pydefect 0.10.1 for the correction", "known_error": "This sort of defect wasn't checked systematically, but donors' levels deeper than 0.1 eV were 0.3 eV from measured ones on average, and anion vacancies' 0.5 eV; those tests had no larger supercell and no relaxation in the hybrid."}, "notes": ["Charges from +2 to −2 were calculated, in a supercell of 48 atoms whose images lie 10.8 Å apart. There, at one mean-value k-point, away from Γ, VASP relaxed 16 defect structures with PBEsol, and then, with r²SCAN+rVV10, the best at each charge that the defect held. A relaxation stops, often at its first step in the second functional, once it is predicted to gain under 4 meV more in the first or 8 meV in the second, and that gain is counted. One that runs out of steps may have up to 50 meV left. The size correction (after Kumagai and Oba) uses a static permittivity of 7.8 to 8.1 by axis.", "An electron that might trap itself beside it wasn't sought. Only the nearest neighbours are listed, so longer bonds may be left out.", "The remaining notes are on the crystal's structure and ground state.", "The gap in r²SCAN+rVV10 is typically 20 to 30% too narrow, by our tests."], "caution": "Some of these results are doubtful; see the notes after them.", "values": {"host_band_gap_eV": 2.94, "stable_charges": [0], "transition_levels": []}, "structure": {"cell": {"a": 4.08, "c": 5.817}, "sites": [["Mg", "1a", 0, 0, 0], ["Zn", "1c", 0.5, 0.5, 0.5], ["Se", "2g", 0, 0.5, 0.2629]], "relaxed_in": "r²SCAN+rVV10", "starting_structure": "an ordered model of a disordered alloy, made by putting other elements into a structure from the Materials Project or the Crystallography Open Database and relaxing it with the learned potential PET-OMat"}, "ground_state": {"method": "r²SCAN+rVV10", "program": "our DFT code", "energy_above_hull_meV_per_atom": 30, "magnetic_order": "none"}, "notes_on_the_results": {"notes": ["VASP then relaxed the perfect cell and two of the defect's structures in HSE06, on the same lattice but without dispersion forces. The perfect cell's atoms moved by up to 0.01 Å, which gained 0.00 eV, and the defect's structures were given the same moves beforehand. The valence-band top is the perfect cell's highest level, moved by r²SCAN's step from its k-point to the true top, and the gap of 2.9 eV is HSE06's by our DFT code.", "With r²SCAN+rVV10, VASP also relaxed the states that are stable or nearly so in a larger supercell, of 96 atoms whose images lie 14.2 Å apart, and corrected them likewise. That changed their energies by +0.01 eV at 0. HSE06 wasn't run in that cell, and its energies at those charges are given the same changes.", "The defect is neutral at every Fermi level, with no level found in the gap. No positive state was found to be stable in the gap (though the crossing (+2/0) lies only 0.26 eV inside the valence band). No negative state was found to be stable in the gap.", "Counting from the valence-band top, the study from r²SCAN+rVV10's energies, in the same gap, has no level in the gap.", "At a charge of 0, it has 4 Se at 2.53 Å, where Zn had 4 Se at 2.47 Å.", "At a charge of +2 it can rearrange, but the best such structure that was found misses being stable by 0.51 eV where it comes nearest: it has 4 Se at 2.45 to 2.59 Å, where Zn had 4 Se at 2.47 Å, and lies 0.6 Å off the site, and 2 Se atoms have moved 0.9 Å off their sites.", "The defect's own relaxation in HSE06 gained 0.01 eV at +2 and 0.01 eV at 0.", "HSE06 often makes so wide a gap too narrow, by a few tenths of an eV or, in the widest, by over 2 eV, so levels may lie further from one edge or both than is given, and one just inside the true gap may be missed.", "The remaining notes are on the crystal's structure and ground state.", "Another structure of this formula, one from Alexandria in space group Pna2_1, lies 6 meV per atom below the crystal."]}, "run_times": {"this_property": ["Our DFT code, r²SCAN single point, 2 runs (4 atoms): 5 s (96 k-points) and 6 s (392 k-points) on 4 vCPUs (AMD EPYC).", "Our DFT code, r²SCAN single point with band energies, 3 runs (4 atoms): from 4 s (96 k-points, bands at 3 k-points) to 8 s (96 k-points, bands at 78 k-points) on 4 vCPUs (AMD EPYC), summing to 17 s.", "Our DFT code, HSE06 single point with band energies (4 atoms, 108 k-points, bands at 1 k-point): 15 s on 16 vCPUs (AMD EPYC).", "Our DFT code, r²SCAN DFPT Γ-point phonons, permittivity and Born charges with their ground state (4 atoms, 150 k-points, further k-points of its own for the field's response): 31 s on 4 vCPUs (AMD EPYC).", "pydefect, finite-size charge corrections, 20 runs: 2 to 4 s each on 4 vCPUs, summing to 54 s.", "Its runs, timed or not, include those on the perfect crystal, and the semilocal search for the defect's structures."]}}